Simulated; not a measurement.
{"formula": "NiFeCrO4", "space_group": "P2_1", "property": "relaxed structure and formation energy", "method": {"name": "r²SCAN+U (U = 2.4 eV on Ni, 2.5 eV on Fe and 1 eV on Cr)", "program": "dft", "known_error": "On oxides and halides with a U in our tests, it missed measured formation enthalpies by 0.03 eV per atom and volumes by 1% on average. Its competing phases and elements may have used any of our builds. Put on one zero, their energies agreed within 0.13 meV per atom in nine of ten, but about one magnetic run in fifty ended in another state."}, "notes": ["A learned potential took the relaxation's first steps, and DFT finished it. No distortion of lower symmetry was looked for, except any that an order of spins or orbitals brings, so the crystal may be unstable against one.", "The hull is built from a list of measured and predicted phases of these elements, in the same method. Most of those were relaxed by a learned potential and then loosely by DFT, which in a few left the potential's cell as it was.", "The energies of the metals with a U, and of O₂, F₂ and Cl₂, each have a shift that is fitted to measured formation enthalpies.", "A label such as Ni1 counts that element's sites, in the structure's order.", "The formation energy is relative to Ni's fitted energy, Fe's fitted energy, Cr's fitted energy and O₂'s fitted energy.", "In our tests on oxides, the gap in r²SCAN with a U missed measured ones by 0.5 eV on average, and was about as often too wide as too narrow.", "r²SCAN+U can choose the wrong magnetic order, or give one to a crystal that really has none.", "With a U, an order of the d orbitals can distort a crystal far more than it really does."], "caution": "Some of these results are doubtful; see the notes after them.", "structure": {"cell": {"a": 5.888, "b": 8.442, "c": 5.922, "beta": 91.72}, "sites": [["Ni", "2a", 0.2425, 0, 0.2378], ["Ni", "2a", 0.2427, 0.7507, 0.7428], ["Fe", "2a", 0.0003, 0.6258, 0.25], ["Fe", "2a", 0.2589, 0.3699, 0.4874], ["Cr", "2a", 0.2578, 0.3809, 0.9875], ["Cr", "2a", 0.5, 0.1257, 0.7516], ["O", "2a", 0.0249, 0.3636, 0.7328], ["O", "2a", 0.0249, 0.3874, 0.2263], ["O", "2a", 0.2485, 0.1303, 0.5158], ["O", "2a", 0.2481, 0.6171, 0.0153], ["O", "2a", 0.2605, 0.1456, 0.9773], ["O", "2a", 0.2616, 0.6105, 0.4756], ["O", "2a", 0.4874, 0.3627, 0.7461], ["O", "2a", 0.4872, 0.3884, 0.2396]], "relaxed_in": "r²SCAN+U (U = 2.4 eV on Ni, 2.5 eV on Fe and 1 eV on Cr)", "before_relaxation": {"source": "a calculated one from the Open Quantum Materials Database", "space_group": "P4_122", "cell": {"a": 5.915, "c": 8.385}, "sites": [["Ni", "4c", 0.2483, 0.2483, 0.375], ["Fe", "4a", 0, 0.2521, 0], ["Cr", "4b", 0.5, 0.2525, 0], ["O", "8d", 0.0202, 0.2532, 0.7612], ["O", "8d", 0.2515, 0.4828, 0.9898]]}}, "values": {"formation_energy_eV_per_atom": -1.754, "energy_above_hull_meV_per_atom": 96, "band_gap_eV": 1.88, "gap_is_direct": false, "least_direct_gap_eV": 2.04, "density_g_per_cm3": 5.2, "volume_Å3_per_atom": 10.51, "magnetic_order": "ferrimagnetic", "kind_of_order_is_decided_in_this_method": false, "net_moment_μB_per_formula_unit": 3.0, "dimensions_of_bonding": 3, "is_polar": true, "nearest_neighbours_Å": {"Ni–O": 1.96, "Cr–O": 1.98, "Fe–O": 2.01}, "neighbours": {"Ni1 and Ni2": "4 O at 1.96 to 1.98 Å [NiO₄ tetrahedron, angles 104 to 120°]", "Fe1 and Fe2": "6 O at 2.01 to 2.05 Å [FeO₆ octahedron, angles 82 to 99°]", "Cr1 and Cr2": "6 O at 1.98 to 2.01 Å [CrO₆ octahedron, angles 84 to 99°]", "O1, O2, O3 and O6": "1 Ni at 1.96 to 1.98 Å, 1 Cr at 1.98 to 2.01 Å and 2 Fe at 2.01 to 2.05 Å", "O4, O5, O7 and O8": "1 Ni at 1.97 to 1.98 Å, 2 Cr at 1.98 to 2.01 Å and 1 Fe at 2.01 to 2.05 Å"}, "shortest_distances_of_other_pairs_Å": {"Cr–Cr": 2.93, "Fe–Cr": 2.93, "Fe–Fe": 2.97, "Ni–Cr": 3.35, "Ni–Fe": 3.36, "Ni–Ni": 3.56}, "lowest_mixture_of_other_formulas": [{"formula": "NiFe2O4", "space_group": "Imma", "share_of_atoms": 0.5, "formation_energy_eV_per_atom": -1.598, "structure_is_from": "the Materials Project"}, {"formula": "Cr2O3", "space_group": "R-3c", "share_of_atoms": 0.357, "formation_energy_eV_per_atom": -2.375, "structure_is_from": "the Materials Project"}, {"formula": "NiO", "space_group": "Fm-3m", "share_of_atoms": 0.143, "formation_energy_eV_per_atom": -1.234, "structure_is_from": "the Materials Project"}], "energy_above_that_mixture_meV_per_atom": 69}, "measured": ["Measured on NiFeCrO4 (spinel, Fd-3m): saturation moment per atom 0.057 μB.", "Measured on NiFeCrO4 (Fd-3m): saturation moment per atom 0.1 μB (per formula unit, saturation at 0 K, neutron diffraction)."], "notes_on_the_results": {"notes": ["The crystal's relaxation began in space group P4_122 with 28 atoms in the primitive cell, and didn't keep that symmetry.", "Through its 4 O, each Ni shares corners with 6 Fe and 6 Cr. Through its 6 O, each Fe shares edges with 2 Fe and 4 Cr, and corners with 6 Ni. Through its 6 O, each Cr shares edges with 4 Fe and 2 Cr, and corners with 6 Ni.", "The crystal lies 96 meV per atom above another structure of this formula, one from our own calculations in space group Imma. That structure has a formation energy of −1.850 eV per atom and 10.3 Å³ per atom, and is listed with 14 atoms in its primitive cell. On its own mesh of k-points, that structure's gap is 2.0 eV in r²SCAN+U (a full calculation may find another magnetic order, and a gap that differs by about 1 eV).", "The magnetic order is undecided, since the lowest states are too close to rank with confidence.", "Occupations of the d shells' natural orbitals, out of 1 for each spin, with U = 1 eV on Cr and 2.5 eV on Fe and 2.4 eV on Ni: Ni2, majority 1.00 × 2, 0.99 × 3 and minority 1.00 × 2, 0.99, 0.13, 0.12; Ni1, majority 1.00 × 2, 0.99 × 3 and minority 1.00 × 2, 0.99, 0.13, 0.12; Fe2, majority 1.00 × 3, 0.99 × 2 and minority 0.28, 0.27, 0.08 × 3; Fe1, majority 1.00 × 3, 0.99 × 2 and minority 0.28, 0.27, 0.09, 0.08 × 2. Other sites are left out.", "The electrons with a U may settle in several states, and this is the lowest that a search found in this cell. The orbitals with a U have less symmetry than the starting structure, and the atoms were free to follow.", "The band gap runs from the top of the valence bands at Γ in the majority spin to the bottom of the conduction bands at Γ in the other. The least direct gap within one spin lies at the zone-boundary point k = (0.5, 0, 0). Here k is in the reciprocal axes of the conventional cell."]}, "run_times": {"relaxation_and_ground_state": ["The learned potential PET-OMat, first guess at the structure, which DFT may not use (28 atoms): 11 s on 4 vCPUs (AMD EPYC).", "r²SCAN+U single point, 13 runs (28 atoms): from 32 s (36 k-points, light settings) to 98 s (36 k-points, spin-polarised) on 4 vCPUs (Intel Xeon), summing to 14 min.", "r²SCAN+U single point, 73 runs (spin-polarised): from 16 s to 2.3 min (both of those: 28 atoms, 36 k-points, light settings) on 16 vCPUs, summing to 60 min.", "r²SCAN+U search for the lowest filling of the orbitals, 5 runs (28 atoms, 8 k-points, spin-polarised, light settings): 3.0 to 26 min each on 4 vCPUs (Intel Xeon), summing to 76 min.", "r²SCAN+U relaxation, 10 runs (spin-polarised): from 34 s (28 atoms, 36 k-points, 2 steps) to 7.0 min (56 atoms, 16 k-points, 8 steps) on 16 vCPUs, summing to 22 min.", "r²SCAN+U single point with band energies, 3 runs (28 atoms, 150 k-points, spin-polarised): from 53 s (bands at 20 k-points) to 2.1 min (bands at 10 k-points) on 16 vCPUs, summing to 4.0 min.", "Together these used 29 vCPU-hours."]}}